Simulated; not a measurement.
{"formula": "Fe2MnSi", "space_group": "Fm-3m", "property": "relaxed structure and ground state", "method": {"name": "vdW-DF3-opt2", "program": "VASP 6.6.1", "in_general": "The crystal is relaxed with density functional theory in VASP, a plane-wave PAW code, using vdW-DF3-opt2, a nonlocal van der Waals functional, with spin. DFT starts from a learned potential's guess (PET-MAD or PET-OMat) where that lies near the starting structure, and from the starting structure too where the guess goes far. A few collinear magnetic orders are tried wherever a moment survives, and the relaxation keeps the starting symmetry unless such an order lowers it. All this is at 0 K, for perfectly ordered crystals, without zero-point energy, spin–orbit coupling or a Hubbard U. VASP gives the energies, forces and stresses, and our own optimiser moves the atoms and the cell, with the stress corrected for the finite cutoff.", "caveats": ["This functional's exchange is a GGA's, which makes a magnetic insulator's gap far too narrow, or closes it. In our test rev-vdW-DF2 gave NiCl₂ 1.0 eV, where HSE06 gave 4.2."]}, "notes": ["This functional's exchange is a GGA's, which makes a magnetic insulator's gap far too narrow, or closes it. In our test rev-vdW-DF2 gave NiCl₂ 1.0 eV, where HSE06 gave 4.2."], "caution": "Some of these results are doubtful; see the notes after them.", "structure": {"cell": {"a": 5.553}, "sites": [["Fe", "8c", 0.25, 0.25, 0.25], ["Mn", "4a", 0, 0, 0], ["Si", "4b", 0.5, 0.5, 0.5]], "relaxed_in": "vdW-DF3-opt2", "starting_structure": "a calculated one from the Materials Project", "before_relaxation": {"space_group": "Fm-3m", "cell": {"a": 5.547}, "sites": [["Fe", "8c", 0.25, 0.25, 0.25], ["Mn", "4a", 0, 0, 0], ["Si", "4b", 0.5, 0.5, 0.5]]}}, "values": {"volume_Å3_per_atom": 10.7, "density_g_per_cm3": 7.55, "formation_energy_eV_per_atom": -0.354, "band_gap_eV": 0.0, "magnetic_order": "antiferromagnetic", "net_spin_moment_μB_per_formula_unit": 0.0, "largest_atomic_spin_moment_μB": 2.43}, "notes_on_the_results": {"notes": ["Relaxed Fe₂MnSi: space group Fm-3m, 4 atoms in the primitive cell, 10.70 Å³ per atom, 7.55 g/cm³", "Neighbours: Fe has 4 Mn at 2.40 Å, 4 Si at 2.40 Å and 6 Fe at 2.78 Å. Mn has 8 Fe at 2.40 Å and 6 Si at 2.78 Å. Si has 8 Fe at 2.40 Å and 6 Mn at 2.78 Å. The shortest Mn–Mn distance is 3.93 Å and Si–Si 3.93 Å.", "Formation energy: −0.354 eV per atom, from ferromagnetic bcc Fe (space group Im-3m), antiferromagnetic fcc Mn (space group Fm-3m, not its usual form) and Si (space group Fd-3m).", "Magnetism: antiferromagnetic, with no net moment. Spins are opposed in 1/4 of the Fe–Mn pairs at 2.40 Å and in half of the Fe–Fe pairs at 2.78 Å. The moments within atomic spheres, whose radii are about 0.4 of each atom's shortest bond and so grow with it, are Fe ±0.52, Mn ±2.43 μB.", "This is the lowest state found from 14 collinear starts. On the structure relaxed from parallel spins, rougher runs with fewer k-points give the states these energies in meV per Fe or Mn atom, by the share of Mn–Mn pairs that are opposed: this order (half at 3.92 Å and all at 5.55 Å), −6.2; parallel, 0; half at 3.92 Å and 2/3 at 5.55 Å, +11.5; 2/3 at 3.92 Å and none at 5.55 Å, +26. With each relaxed and with the full k-points, this state lies 9.3 meV per Fe or Mn atom below parallel spins. The list leaves out the state without moments, which lies at +280.", "This order shifts atoms by up to 0.02 Å, which is averaged out in the structure above.", "Band gap (vdW-DF3-opt2): none, so it is a metal. The density of states at the Fermi level, averaged over about 0.1 eV, is 0.82 per eV per atom."]}, "run_times": {"this_calculation": ["VASP, vdW-DF3-opt2 single point, 16 runs: from 17 s (4 atoms, 5×5×5 k-mesh, spin-polarised, light settings) to 4.6 min (8 atoms, 1,372 k-points, spin-polarised) on 16 vCPUs, summing to 29 min.", "VASP, vdW-DF3-opt2 single point, 2 runs (16 atoms, spin-polarised): 6.5 min (128 k-points, light settings) and 9.6 min (280 k-points) on 32 vCPUs (AMD EPYC).", "The learned potential PET-OMat, finite-difference Hessian to precondition DFT's relaxation, 6 runs: from 7 s (4 atoms) to 10 s (16 atoms) on 4 vCPUs (Intel Xeon), summing to 50 s.", "VASP, vdW-DF3-opt2 relaxation, 5 runs (spin-polarised): from 74 s (4 atoms, 432 k-points, 3 steps) to 13 min (8 atoms, 192 k-points, 6 steps) on 16 vCPUs, summing to 33 min.", "VASP, vdW-DF3-opt2 relaxation (16 atoms, 108 k-points, spin-polarised, 7 steps): 29 min on 32 vCPUs (Intel Xeon).", "VASP, vdW-DF3-opt2 single point with band energies (8 atoms, 1,372 k-points, bands at 150 k-points, spin-polarised): 7.7 min on 16 vCPUs (Intel Xeon).", "Together these used 43 vCPU-hours."]}}